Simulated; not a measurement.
{"what": "The least recoil energy that knocks F off a surface, as in sputtering and in the ion step of plasma atomic layer etching", "surface": "bare Al(111), then modified (added F: 1 in the cell, or 1.2 per nm²)", "kick": "It's given to the F atom, along the outward normal.", "series": "Other records change the material, its ending, the modifier, its coverage, the kicked atoms or the angle.", "method": "Born–Oppenheimer molecular dynamics in plane-wave PAW DFT, with r²SCAN in VASP, a cutoff of 400 eV and no dipole correction. It has a shifted 2×2 mesh, Gaussian smearing of 0.2 eV, whose free energy it follows, and the PAW files Al and F.", "search": "The kicked atoms are given one common velocity, and the rest start still, at 0 K. Velocity Verlet moves them on VASP's forces, with no thermostat and a time step that keeps each move under about 0.1 Å. As bonds stretch, the electrons are solved again from spin-polarised starts, and a lower state is taken. A trial near the threshold then goes back to about where that state became the lower. The energy that it still gains is added to the outward motion of the kicked atoms and their ligands. A trial ends once the leading atom has turned back, or has come clear, with whatever it carries, by 2.5 Å more than the covalent radii's sum and at least 4 Å, or by 0.8 Å less once it's over the whole slab and pulled by under 0.2 eV/Å. One that does neither in 1.6 ps or 700 steps, or that nears the slab's next image, counts as not leaving. One that is clear counts as leaving if it has energy to spare. That is its kinetic energy along the normal, less the binding that remains and the numerical drift of the total energy, of which a hot molecule, or one with atoms that weren't kicked, is charged only its rise's share. The binding comes from the slab and the fragment calculated apart, each neutral and as it stands. Kicks are tried until one that takes it off and one that doesn't lie within 6%. That assumes that a stronger kick never does less, which can fail where the atom runs into others or can take them with it. Where that seemed likely, a weaker kick was tried too.", "limits": "This is one site and one direction, and counts only the first flight. What leaves is taken to be neutral, and the electrons stay in their lowest state that was found. Their total spin is free to change, which a real flight may be too quick for, and would then cost more. There are no vibrations, which would spread the threshold, and no spin–orbit coupling, which would lower it for a heavy open-shell atom. It isn't the ion energy at which sputtering begins, since an ion passes on only part of its energy, and that has to be turned outwards.", "check_against_measurements": "Three thresholds in r²SCAN were checked against electron-beam damage. A threshold's largest part is the energy to free an atom, which was checked by 24 elements' cohesive energies, without zero-point or spin–orbit terms. In r²SCAN those are a mean of 0.36 eV (6%) off, and the differences between elements 0.51 eV (25%), of which 94% have the right sign. The three thresholds meet the marks that were set beforehand, but those differences miss theirs, of 20%, so a comparison between elemental solids is rough. Its bonds to other elements weren't checked.", "slab": "Al₆₀F, over 83 Å². The slab was cut from the bulk crystal, with 5 atomic layers. The lowest 2 are held at the bulk's places. The modified layer is the lowest, in r²SCAN+rVV10 in our DFT code, of those that learned potentials proposed after 6,128 trial structures. A plasma leaves a layer that is less ordered, and often thicker. Its lattice is r²SCAN+rVV10's, from our DFT code. Its free atoms were relaxed in r²SCAN in VASP, to a largest force of 0.03 eV/Å.", "threshold_in_r²SCAN": {"eV": 6.31, "between_eV": [6.265, 6.61], "found": "where the spare energy vanishes, by interpolation", "the_F_leaves_just_above_it_as": "F", "ratio_to_the_frozen_removal_energy": 1.2}, "doubts": ["Some of these results are doubtful; see the notes after them."], "the_kicked_atoms": {"about": "In r²SCAN, before the kick. Bonds are judged by distance, up to 1.25 times the covalent radii's sum, but none is counted between a compound's cations, and only one for an H on a non-metal. Bader's charges scatter by about 0.1 e between like atoms.", "kicked_mass_Da": 19.0, "depth_of_the_F_under_the_highest_atom_Å": 0.0, "bonds_to_the_rest_Å": {"F–Al": [1.69]}, "Bader_charges_e": {"the_kicked_F": -0.89, "mean_of_the_atoms_that_hold_it": {"Al": 1.01}}}, "frozen_removal_energy": {"about": "The energy to take the kicked atoms far away with every atom frozen, theirs and the slab's, as single points on the r²SCAN structure. The slab and the free atoms are each neutral, and each the lowest that a few starting spins led to. The other methods start from r²SCAN's electronic states, and only rVV10 has long-range dispersion. Nothing relaxes, so it's more than a desorption energy.", "eV": {"r²SCAN": 5.26, "r²SCAN+rVV10": 5.29, "PBEsol": 5.53, "RPBE": 5.02}, "the_methods": "agree that it costs energy", "spread_eV": 0.51, "spread_%_of_r²SCAN's": 9.6, "moments_in_r²SCAN_μB": {"free F": 1, "the slab that is left": 0.02}}, "trials_in_r²SCAN": [{"kick_eV": 6.265, "outcome": "F comes clear, but would fall back", "after_fs": 79, "steps_calculated": 45, "highest_rise_Å": 3.65, "kinetic_energy_along_the_normal_eV": 1.04, "binding_that_remains_eV": 1.04, "spare_eV": -0.07, "gained_by_changes_of_spin_state_eV": 0.03, "drift_of_the_total_energy_%_of_the_kick": 1.0}, {"kick_eV": 6.61, "outcome": "F leaves", "after_fs": 69, "steps_calculated": 39, "highest_rise_Å": 3.47, "kinetic_energy_along_the_normal_eV": 1.35, "binding_that_remains_eV": 1.05, "spare_eV": 0.45, "gained_by_changes_of_spin_state_eV": 0.01, "drift_of_the_total_energy_%_of_the_kick": -2.2}, {"kick_eV": 7.667, "outcome": "F leaves", "after_fs": 37, "steps_calculated": 28, "highest_rise_Å": 2.5, "kinetic_energy_along_the_normal_eV": 2.98, "binding_that_remains_eV": 1.18, "spare_eV": 1.83, "gained_by_changes_of_spin_state_eV": 0.01, "drift_of_the_total_energy_%_of_the_kick": -0.4}], "the_slowest_flight_that_left": {"about": "In r²SCAN, after the kick of 6.61 eV. The rise, the kinetic energy and the pull are along the normal, for the centre of mass of the kicked atoms with any ligands that hung on them, less any that have broken away. Their moment is that within the PAW spheres, which hold only part of it.", "columns": ["fs", "rise_Å", "kinetic_energy_eV", "the_cell's_potential_energy_eV", "pull_back_eV_per_Å", "moment_μB"], "rows": [[6.83, 0.54, 5.26, 1.32, 3.26, 0.0], [14.77, 1.07, 3.75, 2.67, 2.4, 0.0], [22.49, 1.51, 2.84, 3.44, 1.78, 0.0], [33.21, 2.04, 2.1, 4.06, 1.24, 0.35], [45.52, 2.58, 1.69, 4.45, 0.49, 0.37], [56.68, 3.03, 1.49, 4.71, 0.38, 0.42]], "hardest_pull_eV_per_Å": 3.26, "at_a_rise_of_Å": 0.36, "as_F_comes_clear": {"angle_from_the_normal_deg": 0, "kinetic_energy_of_its_sideways_motion_eV": 0.0, "kinetic_energy_of_the_slab_eV": 0.19, "largest_move_of_an_atom_of_the_slab_Å": 0.86}}, "least_energy_of_a_particle_that_could_give_the_kick": {"about": "By the kinematics of one elastic head-on collision, from the r²SCAN threshold. They hold only for one direct hit from behind the atom, as by an electron that has crossed a thin foil, and aren't thresholds for a plasma's ions.", "an_ion_eV": {"He": 11.0, "Ne": 6.32, "Ar": 7.22, "Kr": 10.5, "Xe": 14.3}, "an_electron_keV": 52.0}, "tests_of_the_method": {"The frozen removal energy in r²SCAN on a shifted 4×4 mesh": {"eV": 5.24, "difference_eV": -0.02, "difference_%": -0.4}}, "structure": {"about": "In Å, with atoms counted from 0.", "cell": [[9.77, 0.0, 0.0], [-4.885, 8.461, 0.0], [0.0, 0.0, 25.4]], "symbols": ["Al", "Al", "Al", "Al", "Al", "Al", "Al", "Al", "Al", "Al", "Al", "Al", "Al", "Al", "Al", "Al", "Al", "Al", "Al", "Al", "Al", "Al", "Al", "Al", "Al", "Al", "Al", "Al", "Al", "Al", "Al", "Al", "Al", "Al", "Al", "Al", "Al", "Al", "Al", "Al", "Al", "Al", "Al", "Al", "Al", "Al", "Al", "Al", "Al", "Al", "Al", "Al", "Al", "Al", "Al", "Al", "Al", "Al", "Al", "Al", "F"], "positions": [[-1.628, 2.82, 2.0], [-1.628, 5.64, 2.0], [-4.071, 7.051, 2.0], [0.814, 1.41, 2.0], [0.814, 4.23, 2.0], [3.256, 0.0, 2.0], [3.256, 2.82, 2.0], [3.256, 5.64, 2.0], [0.814, 7.051, 2.0], [5.699, 1.41, 2.0], [5.699, 4.23, 2.0], [8.141, 0.0, 2.0], [-0.814, 1.41, 4.303], [-0.814, 4.23, 4.303], [-3.256, 5.64, 4.303], [1.628, 0.0, 4.303], [1.628, 2.82, 4.303], [-0.814, 7.051, 4.303], [4.071, 1.41, 4.303], [4.071, 4.23, 4.303], [1.628, 5.64, 4.303], [6.513, 0.0, 4.303], [6.513, 2.82, 4.303], [4.071, 7.051, 4.303], [-0.005, -0.008, 6.666], [-0.006, 2.813, 6.668], [-2.447, 4.228, 6.67], [-2.445, 7.046, 6.683], [2.438, 1.399, 6.664], [-0.004, 5.633, 6.666], [4.878, -0.009, 6.664], [4.881, 2.814, 6.67], [2.441, 4.216, 6.682], [2.439, 7.041, 6.668], [7.315, 1.402, 6.682], [4.885, 5.635, 6.67], [-4.077, 7.044, 9.028], [0.799, 1.397, 9.024], [-1.639, 2.804, 9.028], [-1.631, 5.632, 9.028], [3.263, 0.012, 9.064], [0.81, 4.211, 9.029], [0.811, 7.031, 9.024], [5.663, 1.4, 9.069], [3.265, 2.784, 9.069], [3.248, 5.623, 9.028], [8.127, -0.013, 9.03], [5.693, 4.22, 9.029], [-3.258, 5.637, 11.377], [1.617, -0.003, 11.367], [-0.821, 1.405, 11.375], [-0.815, 4.224, 11.384], [-0.811, 7.04, 11.367], [1.614, 2.814, 11.363], [1.627, 5.632, 11.375], [6.515, -0.016, 11.363], [4.07, 1.409, 11.831], [4.076, 4.229, 11.371], [4.066, 7.047, 11.384], [6.509, 2.824, 11.371], [-0.819, 9.862, 13.519]], "held_atoms": [0, 1, 2, 3, 4, 5, 6, 7, 8, 9, 10, 11, 12, 13, 14, 15, 16, 17, 18, 19, 20, 21, 22, 23], "kicked_atoms": [60], "direction_of_the_kick": [0, 0, 1], "moves_of_over_0.2_Å_by_the_end_of_the_trial_at_6.61_eV": {"Al 56": [0.0, 0.0, 0.86], "F 60": [0.0, 0.0, 3.47]}}, "notes_on_the_results": {"doubts": ["At 6.265 eV much binding remained where the trajectory stopped, 1.04 eV (17% of the kick). That usually means that the fragment still shares charge with the slab, which r²SCAN exaggerates. Any further loss to the slab is neglected.", "At 6.61 eV much binding remained where the trajectory stopped, 1.05 eV (16% of the kick). That usually means that the fragment still shares charge with the slab, which r²SCAN exaggerates. Any further loss to the slab is neglected."]}, "run_times": ["r²SCAN relaxation in VASP (61 atoms): 692 s on 32 vCPUs (AMD EPYC).", "single point in VASP (r²SCAN), 8 runs (59 to 61 atoms): 92 to 653 s each on 32 vCPUs (AMD EPYC, Intel Xeon).", "single points of a free atom or molecule in VASP, in several spin states (r²SCAN), 2 runs (1 to 2 atoms): 45 to 128 s each on 16 vCPUs (AMD EPYC).", "a leg of a r²SCAN trajectory in VASP, 4 runs (61 atoms): 3,303 to 4,640 s each on 32 vCPUs (AMD EPYC).", "single points in VASP (r²SCAN, r²SCAN+rVV10, PBEsol, RPBE), 2 runs (60 to 61 atoms): 138 to 148 s each on 32 vCPUs (AMD EPYC).", "single points of a free atom or molecule in VASP, in several spin states (r²SCAN, r²SCAN+rVV10, PBEsol, RPBE) (1 atoms): 59 s on 16 vCPUs (AMD EPYC).", "r²SCAN single point in VASP, with Bader's charges by critic2 (61 atoms): 208 s on 32 vCPUs (AMD EPYC)."]}